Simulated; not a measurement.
{"formula": "Cu2SiSeS2", "space_group": "Imm2", "property": "electric field gradients and quadrupole couplings", "method": {"name": "r²SCAN", "program": "dft", "known_error": "In our tests on 74 crystals, 83 quadrupole couplings of various elements lay typically 10% from the measured ones, and within 25% four times in five, though small ones can be far off."}, "notes": ["The gradients are for atoms at rest. Vzz is the tensor's principal value of largest size. A coupling is the size of eQVzz/h, for the isotope's tabulated quadrupole moment Q (Stone, IAEA, INDC(NDS)-0833, 2021).", "The remaining notes are on the crystal's structure and ground state.", "r²SCAN puts Cu's and Ag's filled d levels too high, so such a compound's gap is typically 0.6 to 1.1 eV too narrow, and can close."], "structure": {"cell": {"a": 3.745, "b": 11.058, "c": 5.369}, "sites": [["Cu", "4d", 0, 0.3253, 0], ["Si", "2a", 0, 0, 0.0604], ["Se", "2b", 0, 0.5, 0.2856], ["S", "4d", 0, 0.1631, 0.2633]], "relaxed_in": "r²SCAN", "starting_structure": "a calculated one, made by putting other elements into a structure from the Materials Project or the Crystallography Open Database and relaxing it with the learned potential PET-OMat"}, "values": {"sites": {"Cu": {"Vzz_1e21_V_per_m2": 3.06, "asymmetry": 0.02, "Vzz_axis": "at 80° to its shortest bond (to S)", "isotope": "63Cu", "quadrupole_coupling_size_MHz": 16.3, "highest_NQR_line_MHz": 8.13}, "Si": {"Vzz_1e21_V_per_m2": -3.52, "asymmetry": 0.46}, "Se": {"Vzz_1e21_V_per_m2": -27.7, "asymmetry": 0.63}, "S": {"Vzz_1e21_V_per_m2": 10.1, "asymmetry": 0.1, "isotope": "33S", "quadrupole_coupling_size_MHz": 17.0, "highest_NQR_line_MHz": 8.49}}}, "ground_state": {"method": "r²SCAN", "program": "dft", "energy_above_hull_meV_per_atom": 4, "magnetic_order": "none"}, "notes_on_the_results": {"notes": ["By Löwdin's projections, Cu's d orbitals hold 9.81 electrons, and dxy + dx²−y² − (dxz + dyz)/2 − dz² is −0.01, with z along the axis of Vzz. These counts move charge from anions to cations, so they compare only between sites with like neighbours, and to about 0.03 electron. A positive imbalance makes Vzz more positive, but uneven p orbitals, which aren't counted, often outweigh it."]}, "run_times": {"this_property": ["r²SCAN single point with electric field gradients (6 atoms, 320 k-points): 20 s on 4 vCPUs (Intel Xeon).", "r²SCAN single point (6 atoms, 320 k-points): 28 s on 4 vCPUs (Intel Xeon).", "Together these used 3.2 vCPU-minutes."]}}